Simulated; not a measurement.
{"formula": "SrCaLaSbO6", "space_group": "Pc", "property": "Mössbauer parameters", "of": {"nucleus": "121Sb"}, "method": {"name": "r²SCAN", "program": "dft", "known_error": "In our tests its isomer shifts missed 16 measured ones by 0.5 mm/s on average, and its quadrupole couplings missed 83 measured ones of various elements, three of them Sb's, by 10% in the median."}, "notes": ["The parameters are for atoms at rest. Velocities are for the γ ray of 37.13 keV. The coupling is eQVzz, for the ground level's tabulated quadrupole moment Q of −543 mb (Stone, IAEA, INDC(NDS)-0833, 2021).", "The isomer shift is against InSb, from the density at the nucleus by a straight line that is fitted to the measured shifts of 16 sites. In our tests that line put InSb itself at +0.47 mm/s, and not at zero. How well it ranks similar crystals hasn't been tested.", "Spin–orbit coupling is left out, which can move the gradients at and beside Sb. In our tests it moved some heavy elements' by next to nothing, and Bi's in Bi₂Se₃ by over half.", "The remaining notes are on the crystal's structure and ground state.", "The gap in r²SCAN is typically 20 to 30% too narrow, by our tests."], "values": {"sites": {"Sb": {"isomer_shift_mm_per_s": 8.2, "quadrupole_coupling_mm_per_s": 0.77, "Vzz_1e21_V_per_m2": -1.77, "asymmetry": 0.65, "Vzz_axis": "at 20° to its shortest bond (to O)"}}}, "structure": {"cell": {"a": 5.767, "b": 5.931, "c": 10.051, "beta": 124.88}, "sites": [["Sr", "2a", 0, 0.2077, 0], ["Ca", "2a", 0.2615, 0.2449, 0.7501], ["La", "2a", 0.5228, 0.3019, 0.4978], ["Sb", "2a", 0.7616, 0.2488, 0.2505], ["O", "2a", 0.0984, 0.2163, 0.4804], ["O", "2a", 0.4425, 0.291, 0.0194], ["O", "2a", 0.5315, 0.0674, 0.3018], ["O", "2a", 0.6254, 0.481, 0.8066], ["O", "2a", 0.878, 0.0326, 0.6934], ["O", "2a", 0.9918, 0.4433, 0.2071]], "relaxed_in": "r²SCAN", "starting_structure": "a calculated one from the Alexandria database"}, "ground_state": {"method": "r²SCAN", "program": "dft", "energy_above_hull_meV_per_atom": 0, "magnetic_order": "none"}, "notes_on_the_results": {"notes": ["By Löwdin's projections, Sb's valence shell holds 0.95 s and 1.80 p electrons, of which the p orbital along the axis of Vzz holds 0.60 electrons, and the two across it 0.60 each on average. These counts move charge from anions to cations, so they compare only between sites with like neighbours, and to about 0.03 electron. In our tests an imbalance of under 0.2 electron followed the gradient poorly. In a few test crystals an s electron was worth about −19 mm/s of shift, and a p electron +1."]}, "run_times": {"this_property": ["r²SCAN single point with electric field gradients (20 atoms, 150 k-points): 15 s on 16 vCPUs (AMD EPYC).", "r²SCAN single point (20 atoms, 150 k-points): 22 s on 16 vCPUs (AMD EPYC).", "Together these used 9.9 vCPU-minutes."]}}